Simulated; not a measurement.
{"material": "amorphous SiO₂/largely crystalline HfO₂ with an oxide layer of 75% Tl and 25% Sc", "family": "dipole layers between amorphous silica and largely crystalline hafnia", "design": {"dopant": "Sc", "codopant": "Tl", "share": 75}, "added_cations_1e14_per_cm2": {"Sc": 1.81, "Tl": 5.44}, "method": "Learned potentials made this structure. NEP89 quenched the two films, and PET-MAD relaxed them, and then, with every mass set to 25 u, melted the middle of the stack at 5000 K, held it at 3200 K for 4.5 ps, cooled it to 1400 K in 9 ps and then to 100 K, and relaxed it. r²SCAN at 500 eV (PAW, Γ point, dipole correction) then relaxed it for up to 12 steps, towards 0.12 eV/Å. Atoms tagged 0 stayed where the potentials put them, and those tagged 2 moved as one body. The undoped stacks' and crystalline oxides' values were calculated beforehand in the DFT code, with the same PAW files. A threshold shift is the vacuum step of a blank, which is the same stack with a layer of HfO₂, less this stack's.", "check_against_measurements": "This method missed its check: for six elements, differences between mean shifts were 0.32 V off, where 0.25 was allowed and predicting no change gives 0.44. That supports a large change's direction, and not its size. The other quantities are unchecked. Measured with Sc alone, in other stacks: −0.05 V for a whole film of its oxide, with fixed charge taken out (Adachi et al., ECS Transactions 11(4), 157, 2007). No measured shift was compared for Tl.", "limits": "There is no silicon channel, gate metal or fixed charge, and the layer was put at the interface by hand. The potentials have no explicit long-range electrostatics. PET-MAD's energies favour large dipoles more than r²SCAN's do, so it probably exaggerates differences between layers. The slab's free faces can set its gap. The melt's height is fixed by an assumed volume for each oxide, which the added thickness mostly repeats.", "note": "This is one small glass. Its step scatters from glass to glass by 0.6 to 1.2 V, depending on the layer, so only the mean of many is a prediction. A state's shares are as the DFT code divides it among the atoms, and another division would give other shares.", "zero_of_the_shifts": "The blank only adds HfO₂ to HfO₂, which should shift nothing, yet its vacuum step lies 0.26 ± 0.05 V from that of the stack with no layer, for an unknown cause. So the zero of these shifts is unsure by about that much, and those from the blank were mostly more negative than the measured ones.", "threshold_shift_of_all_cells_V": {"mean": -1.043, "standard_error": 0.072, "cells": 125, "mean_from_the_stack_with_no_layer": -0.776}, "r2SCAN": {"vacuum_step_hafnia_less_silica_eV": -0.621, "slab_gap_eV": 2.828, "highest_filled_state_shares": {"O": 0.57, "Si": 0.01, "Hf": 0.01, "Tl": 0.39, "Sc": 0.02}, "lowest_empty_state_shares": {"O": 0.31, "Si": 0.01, "Hf": 0.1, "Tl": 0.57, "Sc": 0.02}, "threshold_shift_V": -0.385, "largest_force_left_eV_per_angstrom": 0.931, "dopants": {"Sc": {"effective_coordination_number": 4.82, "oxygen_bond_angstrom": 2.062, "share_of_its_oxygens_on_Si": 0.22, "share_of_its_oxygens_on_Hf": 0.67}, "Tl": {"effective_coordination_number": 3.29, "oxygen_bond_angstrom": 2.594, "share_of_its_oxygens_on_Si": 0.44, "share_of_its_oxygens_on_Hf": 0.5}}, "Si_O_Si_bridges": 46, "oxygens_on_one_Si": 4, "O_O_bonds": 0}, "structure_from_the_learned_potentials": {"cell_angstrom": [10.5, 10.5, 29.0], "elements": "O Si O Si O O O O O O Si O Si O O O O Si O Si O O O Si O O Si O O O O Si Si Si O O Si O Si O O O O O O O Si Si Si O Si O Si Si O Si O O O O Si O Si Si O O O O O O Si O O Hf O O Hf Hf Hf Hf O Hf O O Hf O Hf Hf Hf Hf O Hf O O O Hf O O Hf Hf O O O O O O O O O O O Hf Hf O O O O O Hf O Hf Hf O Hf Hf O O O Hf O O O O O O O Hf O O O O O O O Tl Tl Tl O O Sc O O O Tl Sc O Tl Tl", "tags": "01110011101001001010010001100110000011100011000111010000011110111111101121121222211212222111122112211222212212121121222121121112222112111112121111111111111111", "positions_angstrom": [[3.092, 1.121, 7.596], [1.088, 9.077, 10.431], [5.159, 6.12, 9.937], [6.392, 8.883, 10.931], [2.183, 6.984, 5.804], [3.866, 6.94, 7.845], [1.654, 2.0, 9.764], [0.176, 7.722, 10.237], [3.352, 0.807, 11.469], [9.058, 6.115, 8.514], [3.654, 9.696, 11.805], [5.565, 9.463, 7.437], [1.804, 0.98, 8.561], [0.406, 5.044, 10.033], [3.583, 2.873, 5.782], [0.832, 9.074, 6.443], [8.778, 3.557, 10.962], [8.568, 6.41, 7.003], [1.775, 9.931, 9.22], [7.041, 9.083, 7.999], [3.903, 4.361, 8.079], [1.008, 5.142, 12.517], [1.005, 6.893, 8.116], [4.42, 4.039, 6.564], [9.868, 6.897, 6.114], [6.814, 7.331, 11.337], [7.527, 1.167, 11.665], [9.535, 0.22, 5.435], [8.294, 2.97, 8.064], [1.038, 1.635, 12.392], [4.805, 9.101, 10.786], [8.001, 0.454, 5.968], [0.483, 0.132, 6.17], [3.167, 1.306, 5.99], [6.786, 10.088, 5.23], [8.024, 4.979, 6.381], [1.698, 4.857, 11.044], [6.769, 4.972, 12.122], [7.899, 3.798, 12.338], [7.524, 7.674, 7.245], [7.779, 2.079, 5.789], [0.487, 0.898, 7.616], [7.193, 9.033, 9.56], [8.979, 4.224, 13.434], [7.997, 10.326, 7.497], [5.934, 3.531, 6.771], [3.774, 6.914, 6.201], [7.874, 3.223, 9.627], [2.195, 1.943, 11.304], [2.316, 8.8, 11.47], [7.532, 3.424, 6.713], [4.123, 9.446, 13.301], [3.947, 5.738, 8.952], [5.308, 9.598, 5.84], [4.627, 8.132, 5.489], [0.841, 7.464, 6.592], [4.285, 0.281, 5.423], [7.307, 1.735, 10.135], [6.896, 10.166, 11.845], [0.039, 10.038, 11.175], [10.445, 0.41, 12.527], [4.343, 5.45, 5.736], [10.497, 6.417, 9.265], [6.504, 5.781, 10.726], [7.013, 4.633, 9.617], [0.395, 4.217, 15.064], [2.573, 3.512, 11.442], [2.782, 5.706, 10.144], [8.976, 1.056, 12.359], [1.712, 0.873, 5.358], [10.392, 5.055, 13.762], [6.997, 2.433, 12.614], [3.887, 3.216, 21.764], [6.733, 8.475, 18.548], [5.654, 3.148, 18.044], [9.088, 8.462, 23.718], [1.461, 8.429, 18.227], [10.384, 3.211, 23.346], [2.473, 8.463, 22.245], [5.136, 3.211, 23.348], [6.608, 10.211, 21.956], [6.722, 1.42, 18.543], [0.14, 10.126, 13.896], [9.137, 6.71, 21.76], [9.405, 10.254, 19.608], [9.087, 1.464, 23.718], [10.384, 6.71, 23.346], [10.386, 10.21, 23.347], [7.721, 1.461, 22.242], [1.496, 5.015, 18.534], [2.753, 8.448, 20.05], [4.202, 3.238, 19.609], [5.277, 1.452, 19.933], [9.136, 10.21, 21.761], [3.838, 8.464, 23.722], [6.824, 4.998, 18.205], [7.986, 10.186, 18.143], [3.838, 4.968, 23.722], [2.472, 4.964, 22.246], [4.156, 6.712, 19.586], [10.022, 6.569, 14.133], [1.028, 4.961, 23.768], [3.838, 1.464, 23.721], [9.088, 4.963, 23.719], [1.359, 6.713, 21.957], [2.774, 6.682, 18.09], [9.138, 3.212, 21.76], [6.281, 8.46, 23.766], [0.195, 10.378, 17.994], [6.61, 3.211, 21.957], [0.054, 4.958, 19.964], [5.136, 10.21, 23.347], [1.546, 1.512, 18.366], [7.999, 8.498, 20.141], [6.28, 1.461, 23.769], [8.066, 6.886, 18.171], [1.359, 3.212, 21.959], [1.359, 10.213, 21.958], [7.722, 4.961, 22.243], [0.048, 1.537, 19.828], [2.471, 1.463, 22.247], [9.427, 6.736, 19.622], [0.006, 8.506, 19.723], [7.721, 8.462, 22.243], [4.098, 10.19, 19.66], [2.755, 4.996, 20.122], [5.519, 10.206, 18.057], [3.887, 10.212, 21.763], [5.135, 6.71, 23.346], [6.608, 6.711, 21.956], [3.888, 6.714, 21.762], [7.997, 4.927, 19.938], [7.991, 1.434, 20.138], [1.03, 8.462, 23.77], [9.174, 1.512, 15.753], [2.771, 1.482, 20.071], [9.415, 3.223, 19.659], [5.26, 4.976, 19.749], [0.22, 3.394, 17.927], [1.03, 1.461, 23.77], [8.172, 2.924, 18.097], [6.28, 4.96, 23.768], [5.282, 8.451, 19.927], [7.817, 4.81, 16.407], [7.347, 0.361, 14.947], [1.67, 7.64, 14.305], [8.142, 7.042, 15.479], [2.74, 10.232, 18.186], [1.245, 8.822, 16.265], [0.222, 0.116, 15.887], [0.289, 6.623, 18.056], [2.767, 3.305, 18.149], [1.635, 1.415, 16.28], [4.907, 7.297, 13.996], [9.317, 3.394, 16.32], [5.608, 6.763, 17.987], [2.653, 3.282, 15.081], [3.767, 10.445, 15.796]]}, "structure_after_r2SCAN": {"cell_angstrom": [10.5, 10.5, 29.0], "elements": "O Si O Si O O O O O O Si O Si O O O O Si O Si O O O Si O O Si O O O O Si Si Si O O Si O Si O O O O O O O Si Si Si O Si O Si Si O Si O O O O Si O Si Si O O O O O O Si O O Hf O O Hf Hf Hf Hf O Hf O O Hf O Hf Hf Hf Hf O Hf O O O Hf O O Hf Hf O O O O O O O O O O O Hf Hf O O O O O Hf O Hf Hf O Hf Hf O O O Hf O O O O O O O Hf O O O O O O O Tl Tl Tl O O Sc O O O Tl Sc O Tl Tl", "tags": "01110011101001001010010001100110000011100011000111010000011110111111101121121222211212222111122112211222212212121121222121121112222112111112121111111111111111", "positions_angstrom": [[3.092, 1.121, 7.596], [1.118, 9.06, 10.466], [5.142, 6.11, 9.968], [6.439, 8.929, 10.976], [2.183, 6.984, 5.804], [3.866, 6.94, 7.845], [1.655, 2.031, 9.734], [0.2, 7.716, 10.237], [3.39, 0.858, 11.398], [9.058, 6.115, 8.514], [3.665, 9.76, 11.871], [5.565, 9.463, 7.437], [1.804, 0.98, 8.561], [0.415, 5.019, 9.966], [3.583, 2.873, 5.782], [0.832, 9.074, 6.443], [8.812, 3.61, 10.9], [8.568, 6.41, 7.003], [1.741, 9.949, 9.242], [7.041, 9.083, 7.999], [3.903, 4.361, 8.079], [1.128, 5.417, 12.378], [1.005, 6.893, 8.116], [4.42, 4.039, 6.564], [9.868, 6.897, 6.114], [6.871, 7.364, 11.284], [7.525, 1.252, 11.655], [9.535, 0.22, 5.435], [8.294, 2.97, 8.064], [1.103, 1.666, 12.366], [4.855, 9.138, 10.934], [8.001, 0.454, 5.968], [0.483, 0.132, 6.17], [3.167, 1.306, 5.99], [6.786, 10.088, 5.23], [8.024, 4.979, 6.381], [1.722, 4.921, 10.965], [6.865, 5.029, 12.11], [8.017, 3.877, 12.318], [7.524, 7.674, 7.245], [7.779, 2.079, 5.789], [0.487, 0.898, 7.616], [7.159, 9.104, 9.559], [9.171, 4.346, 13.34], [7.997, 10.326, 7.497], [5.934, 3.531, 6.771], [3.774, 6.914, 6.201], [7.853, 3.279, 9.615], [2.234, 1.994, 11.261], [2.381, 8.805, 11.457], [7.532, 3.424, 6.713], [3.941, 9.662, 13.424], [3.947, 5.738, 8.952], [5.308, 9.598, 5.84], [4.627, 8.132, 5.489], [0.841, 7.464, 6.592], [4.285, 0.281, 5.423], [7.204, 1.845, 10.154], [6.963, 10.232, 11.862], [0.089, 9.961, 11.305], [10.448, 0.517, 12.503], [4.343, 5.45, 5.736], [10.496, 6.42, 9.261], [6.522, 5.827, 10.727], [7.013, 4.689, 9.59], [0.562, 5.141, 14.916], [2.569, 3.574, 11.398], [2.763, 5.77, 10.068], [9.05, 1.203, 12.143], [1.712, 0.873, 5.358], [10.393, 5.527, 13.475], [7.111, 2.52, 12.668], [4.458, 4.221, 21.499], [7.272, 9.458, 18.292], [6.143, 4.113, 17.808], [9.658, 9.468, 23.453], [2.025, 9.439, 18.0], [10.955, 4.217, 23.082], [3.044, 9.469, 21.981], [5.707, 4.217, 23.083], [7.179, 11.217, 21.691], [7.234, 2.412, 18.316], [-0.018, 10.44, 13.994], [9.708, 7.716, 21.496], [9.941, 11.238, 19.355], [9.658, 2.47, 23.453], [10.955, 7.716, 23.081], [10.956, 11.216, 23.082], [8.292, 2.467, 21.978], [2.0, 6.008, 18.274], [3.306, 9.444, 19.759], [4.722, 4.231, 19.339], [5.825, 2.446, 19.71], [9.707, 11.216, 21.496], [4.409, 9.47, 23.457], [7.341, 5.987, 17.968], [8.523, 11.159, 17.89], [4.409, 5.974, 23.458], [3.043, 5.97, 21.982], [4.698, 7.704, 19.323], [9.712, 6.986, 13.402], [1.6, 5.967, 23.504], [4.409, 2.47, 23.456], [9.659, 5.969, 23.454], [1.93, 7.719, 21.693], [3.333, 7.66, 17.796], [9.709, 4.217, 21.495], [6.852, 9.466, 23.502], [0.732, 11.315, 17.729], [7.18, 4.217, 21.693], [0.6, 5.965, 19.714], [5.706, 11.216, 23.083], [2.081, 2.52, 18.092], [8.554, 9.479, 19.867], [6.851, 2.467, 23.504], [8.569, 7.847, 17.881], [1.93, 4.217, 21.694], [1.93, 11.219, 21.693], [8.293, 5.967, 21.978], [0.596, 2.516, 19.54], [3.042, 2.468, 21.982], [9.95, 7.739, 19.341], [0.55, 9.505, 19.48], [8.292, 9.468, 21.978], [4.654, 11.199, 19.393], [3.304, 5.996, 19.841], [6.054, 11.204, 17.809], [4.458, 11.218, 21.498], [5.706, 7.716, 23.082], [7.179, 7.717, 21.691], [4.459, 7.72, 21.498], [8.557, 5.938, 19.691], [8.55, 2.416, 19.878], [1.601, 9.468, 23.506], [9.628, 2.327, 15.633], [3.322, 2.514, 19.797], [9.964, 4.223, 19.415], [5.808, 5.977, 19.477], [0.715, 4.384, 17.676], [1.601, 2.466, 23.506], [8.649, 3.957, 17.917], [6.851, 5.966, 23.504], [5.831, 9.44, 19.667], [8.098, 5.645, 16.108], [7.948, 0.825, 15.027], [1.465, 8.152, 14.242], [7.84, 7.457, 14.603], [3.283, 11.272, 17.938], [2.0, 9.842, 16.019], [0.72, 1.0, 15.702], [0.836, 7.642, 17.797], [3.275, 4.302, 17.862], [2.091, 2.389, 15.995], [4.494, 7.855, 15.34], [9.657, 4.236, 16.115], [6.095, 7.769, 17.694], [2.927, 4.316, 14.9], [4.141, 11.313, 15.382]]}, "run_times": ["melt and quench of 2 cells with the learned potential PET-MAD, 64 runs (158 atoms): 2,250 to 5,019 s each on 4 vCPUs (AMD EPYC, Intel Xeon).", "r²SCAN relaxation, 125 runs (158 atoms): 89 to 966 s each on 16 vCPUs (AMD EPYC, Intel Xeon).", "HSE06 single point, 4 runs (158 atoms): 521 to 695 s each on 16 vCPUs (AMD EPYC, Intel Xeon)."]}